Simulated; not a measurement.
{"formula": "C10H12O2", "space_group": "P-1", "property": "band gap", "method": {"name": "HSE06, without phonons or spin–orbit coupling, but for the values that name the coupling", "program": "dft", "known_error": "In our tests on crystals of molecules or rare-gas atoms, HSE06's gap was 2 to 4.6 eV narrower than our G₀W₀'s and 3.8 narrower than one measured band gap, though 0.3 above one edge of absorption."}, "notes": ["Coordinates of k are in the reciprocal axes of the conventional cell."], "values": {"band_gap_eV": 6.39, "gap_type": "indirect", "valence_top_at": "zone-boundary point k = (0, 0.5, −0.5)", "conduction_bottom_at": "zone-boundary point k = (0, 0, 0.5)", "least_direct_gap_eV": 6.49, "least_direct_gap_at": "zone-boundary point k = (0, 0, 0.5)", "band_gap_with_spin_orbit_eV": 6.39}, "structure": {"cell": {"a": 6.071, "b": 9.806, "c": 11.35, "alpha": 102.63, "beta": 92.68, "gamma": 93.86}, "sites": [["C", "2i", 0.0316, 0.4872, 0.129], ["C", "2i", 0.1577, 0.4024, 0.0266], ["C", "2i", 0.1689, 0.6142, 0.1901], ["C", "2i", 0.1684, 0.0672, 0.7777], ["C", "2i", 0.1892, 0.477, 0.9237], ["C", "2i", 0.2726, 0.9914, 0.8252], ["C", "2i", 0.2862, 0.4594, 0.5421], ["C", "2i", 0.2895, 0.7153, 0.2395], ["C", "2i", 0.297, 0.0969, 0.4906], ["C", "2i", 0.3117, 0.9042, 0.0124], ["C", "2i", 0.3411, 0.608, 0.5261], ["C", "2i", 0.3517, 0.2116, 0.4747], ["C", "2i", 0.3543, 0.0464, 0.0988], ["C", "2i", 0.3997, 0.9028, 0.8875], ["C", "2i", 0.4083, 0.3524, 0.4551], ["H", "2i", 0.0604, 0.3024, 0.9929], ["H", "2i", 0.0747, 0.134, 0.7359], ["H", "2i", 0.1111, 0.3896, 0.2617], ["H", "2i", 0.1088, 0.4306, 0.5271], ["H", "2i", 0.1344, 0.8734, 1.002], ["H", "2i", 0.237, 0.7148, 0.8116], ["H", "2i", 0.276, 0.4134, 0.8517], ["H", "2i", 0.2553, 0.6828, 0.5905], ["H", "2i", 0.2543, -0.0045, 0.5063], ["H", "2i", 0.2898, 0.5762, 0.9561], ["H", "2i", 0.2667, 0.1251, 0.0645], ["H", "2i", 0.3173, 0.3801, 0.0638], ["H", "2i", 0.2869, 0.6169, 0.4352], ["H", "2i", 0.2945, 0.0435, 0.1876], ["H", "2i", 0.3331, 0.4518, 0.6344], ["H", "2i", 0.3986, 0.8033, 0.2841], ["H", "2i", 0.3939, 0.8245, 0.0481], ["H", "2i", 0.4355, 0.3061, 0.2777], ["O", "2i", 0.023, 0.5954, 0.7855], ["O", "2i", 0.3346, 0.3574, 0.3342], ["O", "2i", 0.3876, 0.7622, 0.8182]], "relaxed_in": "r²SCAN+rVV10", "starting_structure": "a measured one from the Crystallography Open Database"}, "ground_state": {"method": "r²SCAN+rVV10", "program": "dft", "energy_above_hull_meV_per_atom": 311, "band_gap_eV": 5.36, "magnetic_order": "none"}, "notes_on_the_results": {"notes": ["Spin–orbit coupling doesn't change the gap in r²SCAN on this structure, and so is taken not to change HSE06's.", "The remaining notes are on the crystal's structure and ground state.", "Its volume ends 6% smaller than in the measured structure from which it began. The calculation leaves out thermal and zero-point expansion."]}, "run_times": {"this_property": ["HSE06 single point with band energies (72 atoms, 12 k-points, bands at 7 k-points): 35 s on 32 vCPUs (AMD EPYC).", "r²SCAN single point, 2 runs (72 atoms): 8 s (16 k-points) and 18 s (72 k-points) on 16 vCPUs (AMD EPYC).", "r²SCAN single point with band energies, 3 runs (72 atoms, 16 k-points): from 9 s (bands at 15 k-points) to 35 s (bands at 82 k-points) on 16 vCPUs, summing to 68 s.", "r²SCAN+SOC single point with band energies (72 atoms, 16 k-points, with a search for the band edges over many further k-points): 28 s on 16 vCPUs (AMD EPYC).", "Together these used 51 vCPU-minutes.", "Of these, the runs added for a study of the band edges with spin–orbit coupling (methods run: r²SCAN, r²SCAN+SOC) used 33 vCPU-minutes.", "A calculation may also rest on runs that weren't added for it."]}}